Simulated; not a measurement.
{"material": "amorphous SiO₂/largely crystalline HfO₂ with an oxide layer of 50% Dy and 50% Pr", "family": "dipole layers between amorphous silica and largely crystalline hafnia", "design": {"dopant": "Pr", "codopant": "Dy", "share": 50}, "added_cations_1e14_per_cm2": {"Dy": 3.63, "Pr": 3.63}, "method": "Learned potentials made this structure. NEP89 quenched the two films, and PET-MAD relaxed them, and then, with every mass set to 25 u, melted the middle of the stack at 5000 K, held it at 3200 K for 4.5 ps, cooled it to 1400 K in 9 ps and then to 100 K, and relaxed it. r²SCAN in our DFT code at 500 eV (PAW, Γ point, dipole correction) then relaxed it for up to 12 steps, towards 0.12 eV/Å. Atoms tagged 0 stayed where the potentials put them, and those tagged 2 moved as one body. The undoped stacks' and crystalline oxides' values were calculated beforehand in our DFT code, with the same PAW files. A threshold shift is the vacuum step of a blank, which is the same stack with a layer of HfO₂, less this stack's. The learned potential is poor for open 4f shells, so it melted Y in place of Dy, and only the DFT relaxation tells the two apart. There Dy is trivalent, with its 4f electrons held in the core, so their levels are left out of the gap. The learned potential is poor for open 4f shells, so it melted La in place of Pr, and only the DFT relaxation tells the two apart. There Pr is trivalent, with its 4f electrons held in the core, so their levels are left out of the gap.", "check_against_measurements": "This method missed its check: for six elements, differences between mean shifts were 0.32 V off, where 0.25 was allowed and predicting no change gives 0.44. That supports a large change's direction, and not its size. The other quantities are unchecked. Measured with Dy alone, in other stacks: about −0.25 V from a 1 nm cap, of which an unknown share reached the interface (Van Elshocht et al., Journal of Vacuum Science and Technology B 27, 209, 2009). No measured shift was compared for Pr.", "limits": "There is no silicon channel, gate metal or fixed charge, and the layer was put at the interface by hand. The potentials have no explicit long-range electrostatics. PET-MAD's energies favour large dipoles more than r²SCAN's do, so it probably exaggerates differences between layers. The slab's free faces can set its gap. The melt's height is fixed by an assumed volume for each oxide, which the added thickness mostly repeats.", "note": "This is one small glass. Its step scatters from glass to glass by 0.6 to 1.2 V, depending on the layer, so only the mean of many is a prediction. A state's shares are as our DFT code divides it among the atoms, and another division would give other shares.", "caution": "Some of these results are doubtful; see the notes after them.", "zero_of_the_shifts": "The blank only adds HfO₂ to HfO₂, which should shift nothing, yet its vacuum step lies 0.26 ± 0.05 V from that of the stack with no layer, for an unknown cause. So the zero of these shifts is unsure by about that much, and those from the blank were mostly more negative than the measured ones.", "threshold_shift_of_all_cells_V": {"mean": -0.549, "standard_error": 0.068, "cells": 128, "mean_from_the_stack_with_no_layer": -0.284}, "r2SCAN": {"vacuum_step_hafnia_less_silica_eV": -0.988, "slab_gap_eV": 4.2, "highest_filled_state_shares": {"Si": 0.0, "O": 0.95, "Hf": 0.04, "Pr": 0.0, "Dy": 0.01}, "lowest_empty_state_shares": {"Si": 0.0, "O": 0.41, "Hf": 0.35, "Pr": 0.2, "Dy": 0.03}, "threshold_shift_V": -1.154, "largest_force_left_eV_per_angstrom": 1.243, "dopants": {"Dy": {"effective_coordination_number": 4.95, "oxygen_bond_angstrom": 2.234, "share_of_its_oxygens_on_Si": 0.29, "share_of_its_oxygens_on_Hf": 0.76}, "Pr": {"effective_coordination_number": 5.92, "oxygen_bond_angstrom": 2.425, "share_of_its_oxygens_on_Si": 0.22, "share_of_its_oxygens_on_Hf": 0.78}}, "Si_O_Si_bridges": 45, "oxygens_on_one_Si": 7, "O_O_bonds": 0}, "structure_from_the_learned_potentials": {"cell_angstrom": [10.5, 10.5, 29.0], "elements": "Si Si O O O Si O Si Si O O Si O O Si O O O O O O Si O O Si Si Si Si O O O Si O O O O Si O Si O O O O O Si O O O Si O O Si O Si O O Si O O O Si O Si O O O O O Si O Si O Hf O Hf O O O O O O O O O Hf Hf Hf Hf O O O O O O O Hf Hf Hf O O O O O Hf Hf O O O O Hf O Hf O O O Hf O Hf Hf O Hf O O Hf O O O O Hf Hf Hf O Hf O O O O O Hf O Hf O O O O O O O Pr Dy O Pr O Dy O Pr Dy O O Dy O O O Pr", "tags": "11010011101110000100101101000010011000100000001101111100010111110011101111111111112121212122211211222122222122221212212212121221212111212111122211111111111111111111", "positions_angstrom": [[0.284, 7.665, 12.286], [5.634, 7.488, 9.366], [6.332, 1.3, 5.052], [5.911, 3.72, 12.886], [5.314, 8.679, 8.26], [4.929, 1.329, 5.906], [1.463, 2.611, 11.025], [7.268, 4.031, 10.211], [7.454, 3.114, 12.822], [9.841, 3.925, 6.779], [5.63, 4.062, 10.297], [5.461, 8.642, 12.181], [10.332, 4.603, 10.864], [1.359, 10.039, 5.299], [8.41, 9.022, 7.246], [3.289, 8.158, 5.479], [5.456, 6.79, 6.276], [7.616, 1.924, 13.886], [3.045, 9.826, 7.492], [9.927, 9.384, 6.817], [4.364, 6.546, 9.826], [8.284, 3.799, 7.241], [10.455, 0.289, 10.117], [10.302, 8.304, 10.836], [10.483, 0.13, 5.944], [9.202, 5.149, 11.852], [7.74, 1.018, 5.827], [6.879, 6.454, 6.97], [4.402, 2.863, 5.986], [0.426, 1.409, 6.814], [7.648, 2.767, 11.214], [3.821, 6.833, 6.258], [3.861, 0.31, 5.216], [8.72, 4.158, 13.069], [2.121, 1.528, 15.04], [8.003, 7.577, 6.641], [0.567, 2.962, 7.206], [3.082, 6.84, 7.737], [1.021, 3.844, 10.081], [7.867, 2.301, 6.813], [8.279, 9.181, 8.838], [9.19, 0.723, 5.073], [6.716, 6.516, 8.589], [3.444, 5.372, 5.632], [4.472, 10.071, 8.265], [1.948, 3.514, 6.631], [6.639, 8.714, 13.26], [4.189, 0.178, 9.732], [2.856, 9.693, 5.862], [1.788, 6.947, 12.359], [4.194, 2.192, 11.571], [3.32, 5.726, 8.898], [6.063, 8.213, 10.727], [3.83, 0.607, 11.248], [8.104, 3.951, 8.833], [0.556, 2.949, 8.824], [3.469, 4.04, 6.581], [10.418, 1.292, 12.595], [7.447, 10.14, 6.608], [7.836, 5.363, 10.988], [4.797, 3.713, 11.673], [2.256, 0.305, 11.535], [3.263, 6.325, 12.858], [2.074, 5.043, 9.7], [3.98, 4.497, 8.086], [5.157, 0.792, 7.44], [3.69, 4.852, 12.114], [8.28, 9.975, 11.323], [0.838, 1.094, 11.261], [7.414, 4.981, 6.545], [9.316, 9.546, 10.212], [0.013, 8.7, 13.521], [7.683, 3.898, 19.717], [5.812, 1.834, 16.223], [7.822, 0.606, 19.724], [4.386, 3.948, 18.999], [6.3, 5.305, 20.131], [0.477, 4.429, 18.481], [7.551, 1.408, 17.986], [3.659, 9.168, 17.284], [2.013, 10.429, 19.288], [9.945, 0.383, 15.032], [2.39, 9.424, 23.939], [6.332, 2.379, 20.171], [2.388, 2.74, 22.414], [0.308, 2.103, 14.463], [5.887, 7.989, 22.419], [0.45, 5.931, 19.837], [4.138, 6.586, 21.933], [5.815, 7.551, 16.197], [9.389, 9.42, 23.944], [7.638, 9.108, 22.126], [2.387, 1.364, 23.886], [0.6, 9.43, 17.154], [8.07, 9.199, 15.381], [4.14, 0.075, 23.511], [0.62, 8.89, 19.169], [10.026, 8.92, 15.548], [2.388, 6.614, 23.889], [0.638, 9.107, 22.123], [0.641, 6.586, 21.932], [2.37, 5.239, 19.998], [0.638, 3.857, 22.121], [5.888, 2.741, 22.414], [7.639, 0.073, 23.512], [2.386, 4.172, 23.94], [7.636, 6.588, 21.933], [1.03, 2.049, 17.93], [4.137, 1.336, 21.93], [7.639, 5.324, 23.512], [0.641, 1.336, 21.928], [9.388, 2.74, 22.413], [3.519, 2.371, 17.269], [5.89, 4.169, 23.943], [4.234, 7.037, 18.612], [4.138, 5.324, 23.514], [7.64, 1.336, 21.929], [4.334, 5.694, 20.03], [0.639, 5.323, 23.511], [9.389, 6.611, 23.886], [0.607, 1.502, 19.768], [4.139, 3.858, 22.125], [2.197, 2.606, 20.297], [9.388, 7.99, 22.418], [5.598, 8.183, 20.343], [4.141, 9.11, 22.122], [9.388, 1.36, 23.882], [9.001, 5.362, 19.778], [2.389, 7.99, 22.416], [3.974, 9.062, 19.372], [0.639, 0.075, 23.51], [6.991, 4.594, 15.231], [5.366, 2.275, 18.256], [1.246, 3.94, 14.537], [5.888, 9.418, 23.948], [7.013, 3.856, 17.854], [9.389, 4.17, 23.941], [2.316, 8.125, 20.254], [7.52, 2.965, 16.07], [9.765, 10.444, 19.662], [2.377, 3.66, 18.525], [5.889, 1.358, 23.881], [7.639, 3.858, 22.124], [5.886, 6.609, 23.889], [9.235, 2.483, 20.223], [0.704, 7.068, 18.249], [2.668, 4.933, 16.818], [9.7, 7.836, 20.272], [7.539, 7.228, 19.406], [3.229, 3.569, 15.212], [4.726, 10.11, 12.165], [6.294, 9.905, 16.768], [9.671, 6.483, 12.605], [8.385, 10.383, 13.35], [7.443, 9.406, 18.721], [0.191, 5.111, 16.311], [2.289, 0.504, 17.01], [4.382, 7.475, 12.584], [9.477, 6.972, 15.723], [3.772, 7.029, 16.509], [3.346, 5.994, 14.442], [5.003, 0.337, 18.834], [9.52, 3.056, 15.789], [7.323, 6.802, 14.69]]}, "structure_after_r2SCAN": {"cell_angstrom": [10.5, 10.5, 29.0], "elements": "Si Si O O O Si O Si Si O O Si O O Si O O O O O O Si O O Si Si Si Si O O O Si O O O O Si O Si O O O O O Si O O O Si O O Si O Si O O Si O O O Si O Si O O O O O Si O Si O Hf O Hf O O O O O O O O O Hf Hf Hf Hf O O O O O O O Hf Hf Hf O O O O O Hf Hf O O O O Hf O Hf O O O Hf O Hf Hf O Hf O O Hf O O O O Hf Hf Hf O Hf O O O O O Hf O Hf O O O O O O O Pr Dy O Pr O Dy O Pr Dy O O Dy O O O Pr", "tags": "11010011101110000100101101000010011000100000001101111100010111110011101111111111112121212122211211222122222122221212212212121221212111212111122211111111111111111111", "positions_angstrom": [[0.437, 7.632, 11.951], [5.648, 7.493, 9.382], [6.332, 1.3, 5.052], [5.851, 3.509, 12.99], [5.314, 8.679, 8.26], [4.929, 1.329, 5.906], [1.437, 2.582, 11.025], [7.264, 3.996, 10.242], [7.539, 3.17, 13.062], [9.841, 3.925, 6.779], [5.621, 3.966, 10.343], [5.477, 8.556, 12.254], [10.343, 4.629, 10.718], [1.359, 10.039, 5.299], [8.41, 9.022, 7.246], [3.289, 8.158, 5.479], [5.456, 6.79, 6.276], [7.923, 1.678, 13.643], [3.045, 9.826, 7.492], [9.927, 9.384, 6.817], [4.379, 6.542, 9.824], [8.284, 3.799, 7.241], [10.432, 0.317, 10.02], [10.492, 8.278, 10.515], [10.483, 0.13, 5.944], [9.206, 5.218, 11.643], [7.74, 1.018, 5.827], [6.879, 6.454, 6.97], [4.402, 2.863, 5.986], [0.426, 1.409, 6.814], [7.691, 2.876, 11.346], [3.821, 6.833, 6.258], [3.861, 0.31, 5.216], [8.835, 4.315, 12.94], [2.6, 0.649, 14.767], [8.003, 7.577, 6.641], [0.567, 2.962, 7.206], [3.082, 6.84, 7.737], [1.055, 3.819, 10.067], [7.867, 2.301, 6.813], [8.279, 9.181, 8.838], [9.19, 0.723, 5.073], [6.716, 6.516, 8.589], [3.444, 5.372, 5.632], [4.472, 10.071, 8.265], [1.948, 3.514, 6.631], [6.631, 8.643, 13.367], [4.271, 0.173, 9.735], [2.856, 9.693, 5.862], [1.866, 6.83, 11.927], [4.158, 2.096, 11.654], [3.337, 5.728, 8.904], [6.065, 8.174, 10.771], [3.854, 0.521, 11.249], [8.104, 3.951, 8.833], [0.556, 2.949, 8.824], [3.469, 4.04, 6.581], [10.563, 1.042, 12.562], [7.447, 10.14, 6.608], [7.796, 5.424, 10.88], [4.803, 3.611, 11.724], [2.27, 0.207, 11.383], [3.211, 6.271, 12.768], [2.116, 5.012, 9.706], [3.98, 4.497, 8.086], [5.157, 0.792, 7.44], [3.75, 4.798, 12.142], [8.419, 9.709, 11.322], [0.875, 1.031, 11.167], [7.414, 4.981, 6.545], [9.394, 9.499, 10.109], [0.359, 8.63, 13.235], [8.285, 3.134, 19.334], [6.407, 1.076, 15.863], [8.417, -0.184, 19.325], [4.972, 3.105, 18.626], [6.914, 4.526, 19.731], [1.168, 3.799, 17.865], [8.145, 0.71, 17.628], [4.288, 8.377, 16.981], [2.595, 9.662, 18.943], [10.089, 0.028, 15.022], [3.0, 8.593, 23.528], [6.934, 1.604, 19.8], [2.998, 1.908, 22.002], [0.812, 1.508, 14.386], [6.497, 7.157, 22.008], [1.08, 5.171, 19.347], [4.748, 5.754, 21.522], [6.399, 6.764, 15.968], [9.999, 8.589, 23.533], [8.247, 8.276, 21.715], [2.997, 0.532, 23.475], [1.118, 8.817, 16.811], [8.522, 8.575, 15.078], [4.75, -0.757, 23.1], [1.21, 8.142, 18.791], [10.475, 8.492, 15.234], [2.998, 5.783, 23.478], [1.248, 8.276, 21.712], [1.251, 5.755, 21.521], [2.953, 4.422, 19.594], [1.248, 3.026, 21.71], [6.498, 1.909, 22.002], [8.249, -0.758, 23.101], [2.996, 3.341, 23.529], [8.246, 5.756, 21.522], [1.604, 1.287, 17.525], [4.747, 0.505, 21.518], [8.248, 4.492, 23.101], [1.25, 0.504, 21.517], [9.998, 1.908, 22.002], [4.122, 1.51, 16.9], [6.499, 3.337, 23.532], [4.791, 6.238, 18.318], [4.748, 4.492, 23.103], [8.249, 0.504, 21.518], [4.932, 4.823, 19.66], [1.249, 4.492, 23.1], [9.999, 5.779, 23.475], [1.201, 0.724, 19.366], [4.748, 3.027, 21.714], [2.779, 1.834, 19.868], [9.998, 7.158, 22.006], [6.251, 7.418, 19.952], [4.751, 8.279, 21.711], [9.998, 0.528, 23.471], [9.644, 4.553, 19.288], [2.999, 7.159, 22.005], [4.59, 8.24, 19.08], [1.249, -0.757, 23.098], [7.408, 3.878, 14.856], [5.958, 1.476, 17.911], [2.01, 3.126, 14.238], [6.498, 8.586, 23.536], [7.543, 3.151, 17.486], [9.999, 3.339, 23.53], [2.901, 7.34, 19.878], [8.14, 2.257, 15.784], [10.345, 9.664, 19.286], [2.961, 2.883, 18.071], [6.499, 0.527, 23.47], [8.249, 3.027, 21.712], [6.495, 5.778, 23.477], [9.842, 1.712, 19.828], [1.418, 6.38, 17.794], [3.518, 4.09, 16.343], [10.32, 7.019, 19.835], [8.158, 6.446, 19.023], [3.961, 2.472, 14.864], [4.693, 10.012, 12.201], [6.731, 9.13, 16.439], [9.696, 6.596, 12.319], [8.533, 10.111, 13.327], [8.041, 8.638, 18.302], [1.095, 4.704, 15.732], [2.924, -0.336, 16.708], [4.416, 7.369, 12.652], [10.095, 6.512, 15.324], [4.34, 6.256, 16.23], [2.844, 6.144, 14.368], [5.587, -0.445, 18.502], [10.084, 2.749, 15.458], [7.938, 6.33, 14.43]]}, "notes_on_the_results": {"known_limit": "Where our DFT code holds a lanthanide's 4f shell in the core, it uses pslibrary's PAW files with an added f projector. That projector was set by agreement with VASP, so a repeat in VASP isn't wholly independent. "}, "run_times": ["melt and quench of 2 cells with the learned potential PET-MAD, 64 runs (164 atoms): 3,172 to 6,674 s each on 4 vCPUs (AMD EPYC, Intel Xeon).", "r²SCAN relaxation in our DFT code, 128 runs (164 atoms): 151 to 1,107 s each on 16 vCPUs (AMD EPYC, Intel Xeon).", "HSE06 single point in our DFT code, 4 runs (164 atoms): 592 to 872 s each on 16 vCPUs (AMD EPYC, Intel Xeon)."]}